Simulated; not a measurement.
{"formula": "Hf2PtCu3", "space_group": "P4mm", "property": "magnetic moments under pressure", "method": {"name": "r²SCAN, from cells of slightly less and more volume with the shape and atoms relaxed, at 0 K", "program": "dft", "known_error": "In our tests of r²SCAN on three strongly magnetic metals, the net moment's fall with pressure was within 12% of the measured one in two of them, but three times too small in YFe₂, and in 29 crystals whose d ln m/d ln V was 1 or more, another meta-GGA found no magnetic order in half, and typically differed by a factor of two in the rest."}, "notes": ["The values leave out spin–orbit coupling."], "caution": "The crystal's structure or ground state is in some doubt; see the notes after the results.", "structure": {"cell": {"a": 3.355, "c": 8.276}, "sites": [["Hf", "1a", 0, 0, 0], ["Hf", "1b", 0.5, 0.5, 0.4976], ["Pt", "1a", 0, 0, 0.6634], ["Cu", "1a", 0, 0, 0.3198], ["Cu", "1b", 0.5, 0.5, 0.172], ["Cu", "1b", 0.5, 0.5, 0.835]], "relaxed_in": "r²SCAN", "starting_structure": "a calculated one from the Open Quantum Materials Database"}, "values": {"log_moment_slope_with_log_volume": null, "hydrostatic_bulk_modulus_GPa": 160}, "ground_state": {"method": "r²SCAN", "program": "dft", "energy_above_hull_meV_per_atom": 68, "magnetic_order": "ferromagnetic", "kind_of_order_is_decided_in_this_method": false}, "notes_on_the_results": {"notes": ["With 2% less and more volume (steps of 0.02 in ln V), and the shape and atoms relaxed, in the same magnetic order, the pressure changes by +3.35 and −3.06 GPa, which is a bulk modulus of 160 GPa. Each 1% of volume changes a by 0.37% and c by 0.25%.", "The moments are too weak for a slope, at 0.047 μB per atom. From the squeezed cell to the stretched one, the integral of the spin density's size is 0.048, 0.047 and 0.047 μB per atom.", "The remaining notes are on the crystal's structure and ground state.", "The magnetic order is undecided, since a rougher run with opposed spins, which are slight within the atomic spheres, ended near or below parallel spins and wasn't followed up. DFT often gives a metal weak moments that the real one lacks, so this one's may not be real."]}, "run_times": {"this_property": ["r²SCAN relaxation in a fixed cell, 5 runs (6 atoms, 968 k-points, spin-polarised): from 15 s (2 steps) to 71 s (4 steps) on 16 vCPUs, summing to 3.5 min."]}}